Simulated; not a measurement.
{"formula": "K3Nb2AsSe11", "space_group": "Cc", "property": "relaxed structure and ground state", "method": {"name": "PBE0", "program": "dft", "in_general": "The crystal is relaxed with density functional theory in a plane-wave PAW code, using PBE0, a hybrid functional with a quarter of exact exchange, with spin. DFT starts from a learned potential's guess (PET-MAD or PET-OMat) where that lies near the starting structure, and from the starting structure too where the guess goes far. A few collinear magnetic orders are tried wherever a moment survives, and the relaxation keeps the starting symmetry unless such an order lowers it. All this is at 0 K, for perfectly ordered crystals, without zero-point energy, spin–orbit coupling, a Hubbard U or long-range dispersion forces. Here r²SCAN relaxes each crystal first and searches its magnetic orders. PBE0 then relaxes it again on a coarser k-mesh, and its energy is corrected to the usual mesh by the change that r²SCAN shows between the two. In HSE06, where we tested it, that leaves an error of about 2 meV per atom in an insulator, and up to 20 in a metal. Where both functionals give a crystal no moments and a gap of over 0.15 eV, and r²SCAN shows that the coarser mesh displaces its structure, that is corrected in the same way.", "caveats": ["Here k is in the reciprocal axes of the conventional cell. PBE0 is meant for wide gaps. In our tests, those that it put under 5 eV were 0.5 eV too wide on average, though ZnO's and AgCl's were a little too narrow."]}, "values": {"volume_Å3_per_atom": 29.54, "density_g_per_cm3": 4.12, "formation_energy_eV_per_atom": -0.835, "band_gap_eV": 2.7, "least_direct_gap_eV": 2.75, "magnetic_order": "none"}, "structure": {"cell": {"a": 15.114, "b": 13.373, "c": 10.074, "beta": 99.43}, "sites": [["K", "4a", 0, 0.0685, 0], ["K", "4a", 0.118, 0.4159, 0.7535], ["K", "4a", 0.2484, 0.0705, 0.6556], ["Nb", "4a", 0.2013, 0.2265, 0.2721], ["Nb", "4a", 0.3893, 0.2931, 0.0914], ["As", "4a", 0.4648, 0.1526, 0.8237], ["Se", "4a", 0.0383, 0.1674, 0.6757], ["Se", "4a", 0.0941, 0.3033, 0.073], ["Se", "4a", 0.1196, 0.3469, 0.4224], ["Se", "4a", 0.1328, 0.0787, 0.3289], ["Se", "4a", 0.2105, 0.2017, 0.0177], ["Se", "4a", 0.3021, 0.4561, 0.0239], ["Se", "4a", 0.3074, 0.4026, 0.2452], ["Se", "4a", 0.3282, 0.2517, 0.479], ["Se", "4a", 0.3697, 0.1639, 0.2972], ["Se", "4a", 0.3996, 0.3127, 0.8353], ["Se", "4a", 0.4042, 0.1006, 0.0206]], "relaxed_in": "PBE0", "starting_structure": "a measured one from the Crystallography Open Database", "before_relaxation": {"space_group": "Cc", "cell": {"a": 14.944, "b": 12.916, "c": 9.945, "beta": 100.48}, "sites": [["K", "4a", 0, 0.0692, 0], ["K", "4a", 0.1208, 0.4221, 0.7505], ["K", "4a", 0.2489, 0.078, 0.6702], ["Nb", "4a", 0.2021, 0.2239, 0.2709], ["Nb", "4a", 0.3884, 0.2899, 0.0876], ["As", "4a", 0.4673, 0.15, 0.8173], ["Se", "4a", 0.0402, 0.171, 0.6713], ["Se", "4a", 0.091, 0.3084, 0.0701], ["Se", "4a", 0.1225, 0.3463, 0.427], ["Se", "4a", 0.1291, 0.0753, 0.3299], ["Se", "4a", 0.2063, 0.2005, 0.0109], ["Se", "4a", 0.3021, 0.4624, 0.0239], ["Se", "4a", 0.3104, 0.4042, 0.2477], ["Se", "4a", 0.3349, 0.2446, 0.4818], ["Se", "4a", 0.3718, 0.1534, 0.2936], ["Se", "4a", 0.3966, 0.3143, 0.8261], ["Se", "4a", 0.4023, 0.0913, 0.0114]]}}, "measured": ["Measured at an unlisted temperature: a = 14.944 Å, b = 12.916 Å, c = 9.945 Å and β = 100.48° (Do and Kanatzidis, Journal of Alloys and Compounds 381, 41, 2004; COD 1536467). The relaxed volume is 6.4% larger. In the measured cell, the relaxed fractional coordinates put every atom within 0.19 Å of its measured place."], "notes_on_the_results": {"notes": ["Relaxed K₃Nb₂AsSe₁₁: space group Cc, 34 atoms in the primitive cell, 29.54 Å³ per atom, 4.12 g/cm³", "Neighbours: K1 has 10 Se at 3.39 to 3.99 Å [1 more Se at 4.23 Å]. K2 has 9 Se at 3.46 to 4.00 Å and 1 As at 4.05 Å [2 more Se at 4.16 to 4.26 Å]. K3 has 8 Se at 3.33 to 4.05 Å and 1 As at 3.60 Å [2 more Se at 4.17 to 4.20 Å]. Nb1 has 7 Se at 2.34 to 2.89 Å [distorted NbSe₇ pentagonal bipyramid]. Nb2 has 7 Se at 2.33 to 2.95 Å [distorted NbSe₇ pentagonal bipyramid]. As has 3 Se (1 at 2.37, 1 at 2.39 and 1 at 2.42 Å) and 2 K at 3.60 and 4.05 Å. Se1 and Se4 have 1 Nb at 2.33 to 2.34 Å and 4 K at 3.33 to 3.66 Å. Se2, Se6 and Se8 have 1 Se at 2.33 to 2.36 Å, 1 Nb at 2.58 to 2.61 Å (Se–Se–Nb 63 to 64°) and 2 K at 3.35 to 3.62 Å. Se3 has 1 As at 2.39 Å, 1 Nb at 2.65 Å (As–Se–Nb 106°) and 2 K at 3.46 and 3.60 Å. Se5 has 1 Se at 2.36 Å, 2 Nb at 2.61 and 2.95 Å and 3 K (1 at 3.63, 1 at 3.91 and 1 at 4.00 Å). Se7 and Se9 have 1 Se at 2.33 to 2.35 Å, 2 Nb at 2.59 to 2.89 Å and 2 K at 3.57 to 3.99 Å. Se10 has 1 As at 2.37 Å, 1 Nb at 2.62 Å (As–Se–Nb 93°) and 1 K at 3.99 Å. Se11 has 1 As at 2.42 Å, 1 Nb at 2.69 Å (As–Se–Nb 90°) and 3 K (1 at 3.68, 1 at 3.70 and 1 at 4.05 Å). The shortest Nb–Nb distance is 3.73 Å.", "Formation energy: −0.835 eV per atom, from bcc K (space group Im-3m), bcc Nb (space group Im-3m), grey As (space group R-3m) and trigonal Se (space group P3_121).", "Magnetism: no moments.", "r²SCAN had relaxed the crystal to 28.91 Å³ per atom.", "Band gap (PBE0): 2.70 eV, indirect, from a point near k = (0, 0.67, 0) to a point near k = (0.89, 0, −0.56). The least direct gap is 2.75 eV, at a point near k = (0.75, 0, −0.58). On this structure r²SCAN's gap is 1.50 eV, and its least direct gap is 1.57 eV. Here k is in the reciprocal axes of the conventional cell. PBE0 is meant for wide gaps. In our tests, those that it put under 5 eV were 0.5 eV too wide on average, though ZnO's and AgCl's were a little too narrow."]}, "run_times": {"this_calculation": ["The learned potential PET-MAD, first guess at the structure, which DFT may not use (34 atoms): 11 s on 4 vCPUs (AMD EPYC).", "r²SCAN single point, 3 runs (34 atoms): from 29 s (12 k-points, spin-polarised) to 61 s (45 k-points) on 16 vCPUs, summing to 2.2 min.", "r²SCAN single point (34 atoms, 9 k-points): 20 s on 4 vCPUs (AMD EPYC).", "r²SCAN relaxation (34 atoms, 12 k-points, 8 steps): 42 s on 16 vCPUs (AMD EPYC).", "PBE0 relaxation (34 atoms, 9 k-points, 10 steps): 5.3 min on 32 vCPUs (Intel Xeon).", "r²SCAN single point with band energies, 3 runs (34 atoms, 12 k-points): from 49 s (bands at 30 k-points) to 51 s (bands at 41 k-points) on 16 vCPUs, summing to 2.5 min.", "PBE0 single point with band energies (34 atoms, 9 k-points, bands at 3 k-points): 1.8 min on 32 vCPUs (AMD EPYC).", "Together these used 5.2 vCPU-hours."]}}